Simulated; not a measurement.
{"formula": "RuP2", "space_group": "Pnnm", "property": "Seebeck coefficient against doping and temperature", "of": {"carriers": "holes"}, "method": {"name": "Boltzmann equation at a constant relaxation time, on HSE06's bands with spin–orbit coupling, as our own script fitted them to its levels and r²SCAN's", "program": "The DFT code and BoltzTraP2 26.3.1", "known_error": "In our tests on 16 doped crystals with gaps under 1 eV in r²SCAN, it missed 66 measured coefficients by 20 μV/K in the median, and nine in ten by under 70."}, "notes": ["BoltzTraP2 interpolated the bands from 535 k-points that symmetry leaves distinct, and misses further points near the edges by about 2 meV.", "Each mass is that of one parabolic band with as many holes and the same conductivity or Seebeck coefficient. Those are of the holes alone, and count the undoped crystal's own among them.", "The values without an axis are for grains of all orientations side by side.", "While one sign of carrier conducts, the coefficient depends on how the relaxation time changes with energy, and not on its length. The second set of values has scattering in proportion to the density of states, which in doped crystals missed measurements by more, nearly always falling short, and sometimes had the wrong sign.", "Doping only moves the Fermi level in the static crystal's bands, which is crude at 10²¹ per cm³. Phonon drag and polarons are left out, and whether the crystal can be so doped or so heated isn't calculated."], "caution": "Some of these results are doubtful; see the notes after them.", "structure": {"cell": {"a": 5.116, "b": 5.902, "c": 2.896}, "sites": [["Ru", "2a", 0, 0, 0], ["P", "4g", 0.1628, 0.3736, 0]], "relaxed_in": "r²SCAN", "starting_structure": "a measured one from the Crystallography Open Database"}, "values": {"net_doping_per_cm3": [1e+18, 1e+19, 1e+20, 1e+21], "seebeck_coefficient_microvolt_per_K": {"300 K": [503, 308, 135, 42], "600 K": [604, 406, 218, 92], "900 K": [642, 478, 286, 138]}, "seebeck_coefficient_with_scattering_by_density_of_states_microvolt_per_K": {"300 K": [424, 238, 92, -15], "600 K": [533, 337, 154, 3], "900 K": [556, 394, 202, 34]}, "seebeck_coefficient_by_axis_microvolt_per_K": {"a": {"300 K": [503, 308, 135, 41], "600 K": [602, 404, 216, 84], "900 K": [619, 470, 278, 123]}, "b": {"300 K": [506, 312, 139, 45], "600 K": [609, 412, 224, 101], "900 K": [672, 489, 298, 154]}, "c": {"300 K": [499, 304, 131, 39], "600 K": [597, 400, 212, 83], "900 K": [620, 468, 276, 127]}}, "conductivity_over_relaxation_time_1e18_per_ohm_m_s": {"300 K": [0.09, 0.89, 8.7, 67], "600 K": [0.083, 0.82, 8.0, 61], "900 K": [0.074, 0.7, 6.8, 53]}, "conductivity_over_relaxation_time_by_axis_1e18_per_ohm_m_s": {"a": {"300 K": [0.082, 0.82, 7.9, 60], "600 K": [0.075, 0.75, 7.2, 53], "900 K": [0.066, 0.62, 6.0, 45]}, "b": {"300 K": [0.11, 1.1, 11, 89], "600 K": [0.1, 1.0, 10, 82], "900 K": [0.095, 0.91, 8.9, 73]}, "c": {"300 K": [0.079, 0.79, 7.4, 53], "600 K": [0.07, 0.7, 6.7, 47], "900 K": [0.061, 0.57, 5.5, 40]}}, "undoped_seebeck_coefficient_microvolt_per_K": {"600 K": 346, "900 K": 216}, "undoped_seebeck_coefficient_with_scattering_by_density_of_states_microvolt_per_K": {"600 K": 310, "900 K": 139}, "undoped_seebeck_coefficient_by_axis_microvolt_per_K": {"a": {"600 K": 128, "900 K": 52}, "b": {"600 K": 725, "900 K": 521}, "c": {"600 K": 196, "900 K": 76}}, "undoped_conductivity_over_relaxation_time_1e18_per_ohm_m_s": {"600 K": 0.00038, "900 K": 0.021}, "undoped_conductivity_over_relaxation_time_by_axis_1e18_per_ohm_m_s": {"a": {"600 K": 0.0004, "900 K": 0.022}, "b": {"600 K": 0.00037, "900 K": 0.021}, "c": {"600 K": 0.00036, "900 K": 0.02}}, "undoped_carriers_of_each_sign_per_cm3": {"600 K": 3000000000000000.0, "900 K": 1.9e+17}, "fermi_level_below_the_valence_band_top_eV": {"300 K": [-0.08, -0.01, 0.07, 0.28], "600 K": [-0.22, -0.1, 0.03, 0.25], "900 K": [-0.4, -0.22, -0.03, 0.21]}, "conductivity_mass_in_electron_masses": {"300 K": [0.31, 0.31, 0.32, 0.42], "600 K": [0.34, 0.34, 0.35, 0.46], "900 K": [0.4, 0.4, 0.41, 0.53]}, "seebeck_mass_in_electron_masses": {"300 K": [1.1, 1.1, 1.1, 1.4], "600 K": [1.2, 1.2, 1.2, 1.6], "900 K": [1.4, 1.4, 1.4, 1.8]}, "highest_power_factor_over_relaxation_time_1e10_W_per_m_K2_s": {"300 K": 16, "600 K": 51, "900 K": 100}, "doping_at_that_power_factor_per_cm3": {"300 K": 1e+20, "600 K": 1e+21, "900 K": 1e+21}, "seebeck_coefficient_at_that_power_factor_microvolt_per_K": {"300 K": 128, "600 K": 92, "900 K": 138}, "with_a_coefficient_of_at_least_100_microvolt_per_K": {"highest_power_factor_over_relaxation_time_1e10_W_per_m_K2_s": {"600 K": 49}, "doping_at_that_power_factor_per_cm3": {"600 K": 7e+20}, "seebeck_coefficient_at_that_power_factor_microvolt_per_K": {"600 K": 100}}, "gap_of_these_bands_eV": 1.05}, "ground_state": {"method": "r²SCAN", "program": "dft", "energy_above_hull_meV_per_atom": 0, "magnetic_order": "none"}, "notes_on_the_results": {"notes": ["The bands are r²SCAN's, corrected by a fit to HSE06's own levels at 70 k-points. Near the edges the fit misses a point that is left out of it by about 6 meV, on average.", "The bands have a gap of 1.05 eV, against a gap of 0.62 eV in r²SCAN with spin–orbit coupling.", "Within 0.3 eV of their top, the valence bands have maxima at the zone-boundary point k = (0, 0.5, 0.5) (one valley), at a point near k = (0.5, 0.5, 0.14) (2 valleys, shared by 2 bands, 0.01 eV lower), at the zone-boundary point k = (0, 0.5, 0.5) (one valley, 0.04 eV lower) and at a point near k = (0, 0.5, 0.18) (2 valleys, 0.30 eV lower). Here k is in the reciprocal axes of the conventional cell. Valleys with a barrier of under 15 meV between them count as one.", "The undoped crystal's own electrons and holes change the coefficient by 10 μV/K or more up to 10¹⁸ per cm³ at 900 K, and the second set's often at heavier doping and lower temperature too. Those values hang on the gap, and on giving electrons and holes the same relaxation time.", "The undoped values hang on the gap, and the coefficient above all on the assumption that electrons and holes have the same relaxation time. At 600 K they hold only for a perfect crystal, since a real one's defects can outnumber so few carriers. At 300 K the gap is too wide for the sums to give them.", "The highest power factor is sought among the dopings of 10¹⁷ to 10²¹ per cm³ that give the coefficient the carriers' own sign, and leave the Fermi level within 0.5 eV of the gap. At 600 and 900 K it is still rising at one of those limits. At 600 K its coefficient is under 100 μV/K in size, so the carriers' own conduction of heat would leave a poor thermoelectric.", "The remaining notes are on the crystal's structure and ground state.", "At its size, the gap in r²SCAN is typically 20 to 40% too narrow, by our tests, and can be under half the real one."]}, "run_times": {"this_property": ["r²SCAN+SOC single point with band energies, 5 runs (6 atoms, 216 k-points): from 7 s (bands at 31 k-points) to 19 s (bands at 38 k-points) on 16 vCPUs (AMD EPYC), summing to 61 s.", "r²SCAN+SOC single point with band energies, 3 runs (6 atoms, 216 k-points): from 14 s (bands at 23 k-points) to 15 s (bands at 22 k-points) on 4 vCPUs (AMD EPYC), summing to 43 s.", "Gaussian-process model of a hybrid's correction to the bands, 3 runs: 1 to 2 s each on 4 vCPUs (AMD EPYC), summing to 5 s.", "HSE06+SOC single point with band energies, 2 runs (6 atoms, 72 k-points, light settings): 38 s (bands at 20 k-points) and 46 s (bands at 28 k-points) on 16 vCPUs (AMD EPYC).", "BoltzTraP2, band interpolation and Boltzmann transport (6 atoms, 6 bands, 535 irreducible k-points): 38 s on 4 vCPUs (AMD EPYC).", "BoltzTraP2, band interpolation and search for valleys (6 atoms, 6 bands, 535 irreducible k-points): 31 s on 4 vCPUs (AMD EPYC).", "Together these used 46 vCPU-minutes."]}}